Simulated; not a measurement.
{"formula": "TlSbF6", "space_group": "R-3m", "property": "electric field gradients and quadrupole couplings", "method": {"name": "r²SCAN", "program": "dft", "known_error": "In our tests on 74 crystals, 83 quadrupole couplings of various elements lay typically 10% from the measured ones, and within 25% four times in five, though small ones can be far off."}, "notes": ["The gradients are for atoms at rest. Vzz is the tensor's principal value of largest size. A coupling is the size of eQVzz/h, for the isotope's tabulated quadrupole moment Q (Stone, IAEA, INDC(NDS)-0833, 2021).", "Spin–orbit coupling is left out, which can move the gradients at and beside Tl and Sb. In our tests it moved some heavy elements' by next to nothing, and Bi's in Bi₂Se₃ by over half.", "We haven't compared a gradient at Tl with measurement, so the known error doesn't cover it.", "The remaining notes are on the crystal's structure and ground state.", "A real form can lie above another if it is made at high pressure or temperature. DFT can also misrank two forms, as r²SCAN puts rutile above anatase, and hcp Co above bcc.", "Without spin–orbit coupling, the gap in r²SCAN of a halide of Tl or Pb is typically about 10% too narrow."], "caution": "The crystal's structure or ground state is in some doubt; see the notes after the results.", "values": {"sites": {"Tl": {"Vzz_1e21_V_per_m2": 2.91, "asymmetry": 0.0}, "Sb": {"Vzz_1e21_V_per_m2": -1.61, "asymmetry": 0.0, "Vzz_axis": "along c", "isotope": "121Sb", "quadrupole_coupling_size_MHz": 21.2, "highest_NQR_line_MHz": 6.35}, "F": {"Vzz_1e21_V_per_m2": 15.3, "asymmetry": 0.12}}}, "structure": {"cell": {"a": 7.754, "c": 7.717}, "sites": [["Tl", "3a", 0, 0, 0], ["Sb", "3b", 0, 0, 0.5], ["F", "18h", 0.114, 0.886, 0.6451]], "relaxed_in": "r²SCAN", "starting_structure": "a calculated one from the Materials Project"}, "ground_state": {"method": "r²SCAN", "program": "dft", "energy_above_hull_meV_per_atom": 6, "magnetic_order": "none"}, "notes_on_the_results": {"notes": ["By Löwdin's projections, Sb's p orbital along the axis of Vzz holds 0.50 electrons, and the two across it 0.49 each on average. These counts move charge from anions to cations, so they compare only between sites with like neighbours, and to about 0.03 electron. In our tests an imbalance of under 0.2 electron followed the gradient poorly.", "The remaining notes are on the crystal's structure and ground state.", "The crystal lies 6 meV per atom above another structure of this formula, one built by analogy with a form of TlAsF₆, in space group R-3."]}, "run_times": {"this_property": ["r²SCAN single point with electric field gradients (8 atoms, 7×7×7 k-mesh): 7 s on 4 vCPUs (AMD EPYC).", "r²SCAN single point (8 atoms, 7×7×7 k-mesh): 11 s on 4 vCPUs (AMD EPYC).", "Together these used 72 vCPU-seconds."]}}